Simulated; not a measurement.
{"formula": "Co5Ni3", "space_group": "Cmmm", "property": "relaxed structure and formation energy", "method": {"name": "r²SCAN", "program": "dft", "known_error": "On magnetic metals in our tests, it missed measured formation enthalpies by 0.08 eV per atom and volumes by 2% on average. Its competing phases and elements may have used one too. Put on one zero, their energies agreed within 0.13 meV per atom in nine of ten, but about one magnetic run in fifty ended in another state."}, "notes": ["A learned potential took the relaxation's first steps, and DFT finished it. No distortion of lower symmetry was looked for, except any that an order of spins or orbitals brings, so the crystal may be unstable against one.", "The hull is built from a list of measured and predicted phases of these elements, in the same method. Most of those were relaxed by a learned potential and then loosely by DFT, which in a few left the potential's cell as it was.", "In our tests the cohesive energies of 22 transition metals missed by 0.4 eV per atom on average, and a compound carries its elements' errors in proportion.", "The states at the Fermi level are averaged over about 0.1 eV.", "A label such as Co1 counts that element's sites, in the structure's order.", "The formation energy is relative to ferromagnetic fcc Co (lower in r²SCAN than its usual form) and ferromagnetic fcc Ni.", "Our list of phases has no other structure of this formula, so none was compared.", "r²SCAN puts the magnetic metals Cr, Fe and Co too low in energy beside many of their compounds, so one that has been made can seem unstable, most of all where that element is among its competing phases. In our tests, the formation energies of CoSb, Co₂P, Zr₂Co, HfCo₂, FeGe, FeSi and Cr₃Si lay about 0.1 to 0.2 eV per atom above measured ones, but those of Pt's alloys with Cr or Fe (CrPt₃, FePt, FePt₃ and Fe₃Pt) lay about as far below.", "r²SCAN can give a metal moments that are too large, or that the real one lacks, and can choose the wrong order."], "structure": {"cell": {"a": 6.932, "b": 7.09, "c": 3.466}, "sites": [["Co", "2a", 0, 0, 0], ["Co", "4e", 0.25, 0.25, 0], ["Co", "4j", 0, 0.2476, 0.5], ["Ni", "2b", 0.5, 0, 0], ["Ni", "4h", 0.2541, 0, 0.5]], "relaxed_in": "r²SCAN", "before_relaxation": {"source": "a calculated one from the Alexandria database", "space_group": "Cmmm", "cell": {"a": 6.997, "b": 7.086, "c": 3.524}, "sites": [["Co", "2a", 0, 0, 0], ["Co", "4e", 0.25, 0.25, 0], ["Co", "4j", 0, 0.2485, 0.5], ["Ni", "2b", 0.5, 0, 0], ["Ni", "4h", 0.2514, 0, 0.5]]}}, "values": {"formation_energy_eV_per_atom": -0.003, "energy_above_hull_meV_per_atom": 20, "cohesive_energy_eV_per_atom": 4.7, "band_gap_eV": 0.0, "states_at_fermi_level_per_eV_per_atom": 0.85, "unenhanced_sommerfeld_coefficient_mJ_per_K2_per_mol_of_atoms": 2.01, "density_g_per_cm3": 9.18, "volume_Å3_per_atom": 10.65, "magnetic_order": "ferromagnetic", "kind_of_order_is_decided_in_this_method": true, "net_moment_μB_per_formula_unit": 11.34, "dimensions_of_bonding": 3, "is_polar": false, "nearest_neighbours_Å": {"Ni–Ni": 2.43, "Co–Co": 2.45}, "neighbours": {"Co1": "8 Co (4 at 2.47 and 4 at 2.48 Å) and 4 Ni at 2.47 Å [cuboctahedron]", "Co2": "6 Co (4 at 2.45 and 2 at 2.48 Å) and 6 Ni at 2.48 Å [cuboctahedron]", "Co3": "6 Co (4 at 2.45 and 2 at 2.47 Å) and 6 Ni (2 at 2.47 and 4 at 2.49 Å) [cuboctahedron]", "Ni1": "4 Ni at 2.43 Å and 8 Co (4 at 2.48 and 4 at 2.49 Å) [cuboctahedron]", "Ni2": "2 Ni at 2.43 Å and 10 Co (4 at 2.47, 4 at 2.48 and 2 at 2.49 Å) [cuboctahedron]"}, "lowest_mixture_of_other_formulas": [{"formula": "CoNi", "space_group": "Pmma", "share_of_atoms": 0.5, "formation_energy_eV_per_atom": -0.024, "structure_is_from": "our own calculations"}, {"formula": "Co3Ni", "space_group": "P6_3/mmc", "share_of_atoms": 0.5, "formation_energy_eV_per_atom": -0.021, "structure_is_from": "the Materials Project"}], "energy_above_that_mixture_meV_per_atom": 20}, "notes_on_the_results": {"notes": ["The relaxed crystal is itself among the listed phases, one from Alexandria."]}, "run_times": {"relaxation_and_ground_state": ["The learned potential PET-OMat, first guess at the structure, which DFT may not use (8 atoms): 7 s on 4 vCPUs (AMD EPYC).", "r²SCAN single point, 22 runs: from 5 s (8 atoms, 120 k-points, spin-polarised) to 4.0 min (16 atoms, 256 k-points, spin-polarised, light settings) on 4 vCPUs, summing to 20 min.", "r²SCAN single point (16 atoms, 256 k-points, spin-polarised, light settings): 4 s on one H100 GPU.", "r²SCAN single point, 3 runs (spin-polarised): from 23 s to 27 s (both of those: 16 atoms, 256 k-points, light settings) on 16 vCPUs (AMD EPYC), summing to 76 s.", "r²SCAN relaxation (8 atoms, 448 k-points, spin-polarised, 8 steps): 5 s on one H100 GPU.", "r²SCAN relaxation (8 atoms, 1,000 k-points, spin-polarised, 6 steps): 23 s on 16 vCPUs (AMD EPYC).", "r²SCAN relaxation, 2 runs (8 atoms, 1,000 k-points, spin-polarised, 6 steps): 84 s to 1.9 min each on 4 vCPUs (Intel Xeon).", "r²SCAN single point, with its SCF unconverged, 7 runs (spin-polarised, light settings): from 2.2 min (8 atoms, 512 k-points) to 14 min (16 atoms, 256 k-points) on 4 vCPUs, summing to 48 min.", "r²SCAN single point, 7 runs (spin-polarised, light settings): from 24 s to 98 s (both of those: 16 atoms, 256 k-points) on one H100 GPU, summing to 6.0 min.", "r²SCAN single point (8 atoms, 512 k-points, spin-polarised, light settings): 49 s on 16 vCPUs (AMD EPYC).", "r²SCAN single point, 10 runs (spin-polarised, light settings): from 40 s (8 atoms, 512 k-points) to 3.0 min (16 atoms, 256 k-points) on 4 vCPUs, summing to 18 min.", "r²SCAN relaxation, 2 runs (8 atoms, 448 k-points, spin-polarised, 2 steps): 2.4 to 3.1 min each on 4 vCPUs (Intel Xeon).", "r²SCAN single point with band energies (8 atoms, 1,000 k-points, bands at 418 k-points, spin-polarised): 78 s on 4 vCPUs (Intel Xeon Platinum 8488C).", "Together these used 7.0 vCPU-hours and 6.2 min of an H100."]}}